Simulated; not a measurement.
{"formula": "Cu4Au4Zn3", "space_group": "Immm", "property": "Bader charges", "method": {"name": "r²SCAN, with Bader's analysis of the density", "program": "our DFT code", "known_error": "In our tests on over 100 crystals, our DFT code's and VASP's mean charges of an element differed by 0.01 e in the median, and by about 0.3 e at most, in perchlorates, where our DFT code's match a calculation with all the electrons."}, "notes": ["Sites are numbered by element in the order of the structure's list, and are given only where an element's atoms differ by 0.05 e or more.", "A Bader charge is not an oxidation state: in a salt it's usually smaller, and in an alloy it also counts how the atoms share the space.", "Our own script averages the atoms' charges, and gives any maximum of the density on a bond between two like atoms of a non-metal or metalloid to those atoms.", "Electrons between the atoms, as in an electride, count as an atom's unless the density has a maximum there.", "The values leave out spin–orbit coupling."], "values": {"mean_charges_e": {"Cu": 0.17, "Au": -0.56, "Zn": 0.52}, "charges_of_unlike_sites_e": {"Cu1": 0.14, "Cu2": 0.21, "Zn1": 0.62, "Zn2": 0.47}, "mean_basin_volumes_Å3": {"Cu": 11.7, "Au": 19.0, "Zn": 11.3}}, "structure": {"cell": {"a": 2.941, "b": 3.362, "c": 31.73}, "sites": [["Cu", "4i", 0, 0, 0.096], ["Cu", "4i", 0, 0, 0.2685], ["Au", "4i", 0, 0, 0.1834], ["Au", "4i", 0, 0, 0.4517], ["Zn", "2a", 0, 0, 0], ["Zn", "4i", 0, 0, 0.3644]], "relaxed_in": "r²SCAN", "starting_structure": "a calculated one from the Alexandria database"}, "ground_state": {"method": "r²SCAN", "program": "our DFT code", "energy_above_hull_meV_per_atom": 16, "magnetic_order": "none"}, "run_times": {"this_property": ["Our DFT code, r²SCAN single point with Bader charges (11 atoms, 576 k-points): 62 s on 4 vCPUs (AMD EPYC)."]}}